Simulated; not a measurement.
{"formula": "Zr3Rh4Zn", "space_group": "R-3m", "property": "optical response and colour of a metal", "method": {"name": "r²SCAN", "program": "dft", "known_error": "In our tests on 21 metals, its reflectance near 633 nm missed the measured one by 4 percentage points in the median, but by 19 to 28 in copper, TiN and AuAl₂, and in an earlier test by 38 in VN."}, "notes": ["The spectrum is that of independent particles, without local fields or spin–orbit coupling. The free electrons' damping isn't calculated, but taken as 0.1 eV. The transitions between bands are smeared by 0.1 eV, and their lifetimes, which would smooth peaks and dips, are left out.", "A reflectance is a flat surface's at normal incidence, and the colour is that of its mirror reflection in daylight. They and ε are means over polarisations. The film is free-standing and has that mean ε, and the sunlight is AM1.5G. The sphere is far smaller than the wavelength, and a value for a range is a mean over photon energy. The dip is the lowest clear local minimum from 390 to 750 nm, and its place is only rough.", "The lowest plasmon is taken as the first energy at which ε₁ rises through zero with an ε₂ under 2, or under 5 if that zero is sharp. The strongest peak of energy loss can lie far higher. Over 8 eV ε₁ often grazes zero, so the plasmon can be many eV wide, and another zero could have counted. Its energy hasn't been tested against measurement."], "structure": {"cell": {"a": 4.549, "c": 22.347}, "sites": [["Zr", "3a", 0, 0, 0], ["Zr", "6c", 0, 0, 0.2423], ["Rh", "6c", 0, 0, 0.1207], ["Rh", "6c", 0, 0, 0.3727], ["Zn", "3b", 0, 0, 0.5]], "relaxed_in": "r²SCAN", "starting_structure": "a calculated one from the Alexandria database"}, "values": {"unscreened_plasma_energy_of_free_electrons_eV": 4.31, "least_unscreened_plasma_energy_over_polarisations_eV": 4.21, "polarisation_of_plasmon_and_onset": "none, as they are those of the mean ε", "lowest_plasmon_eV": 12.99, "interband_onset_eV": null, "reflectance_percent": {"450 nm": 46, "550 nm": 40, "633 nm": 41, "650 nm": 42}, "permittivity_at_633_nm": {"ε1": 5.2, "ε2": 13}, "dip_in_reflectance": {"wavelength_nm": 560, "reflectance_percent": 40}, "interband_ε2": {"0.5 eV": 51, "0.75 eV": 27, "1 eV": 18, "1.25 eV": 17, "1.5 eV": 15, "2 eV": 13, "3 eV": 17, "5 eV": 13}, "colour_CIELAB": {"L*": 70, "a*": 3, "b*": -6, "C*": 6}, "sunlight_absorbed_by_an_opaque_piece_percent": 48, "daylight_through_a_10_nm_film_percent": 33, "width_of_hyperbolic_range_eV": 0.0, "absorption_of_a_small_sphere_in_water_um2_per_um3": {"400 to 700 nm": 11, "700 to 1350 nm": 8.1}, "mean_interband_ε2_from_800_to_2500_nm": 22}, "ground_state": {"method": "r²SCAN", "program": "dft", "energy_above_hull_meV_per_atom": 55, "magnetic_order": "none"}, "notes_on_the_results": {"notes": ["The free electrons' plasma energy is 4.31 eV (4.4 across c and 4.2 along c). The mean ε₁ first rises through zero at 1.47 eV, but with an ε₂ of 15 that is too damped to count as a plasmon. The lowest zero that is sharp, or has little loss, is the plasmon at 12.99 eV.", "Up to 8 eV, the mean ε₂ of the transitions between bands has a local peak of 22 at 4.2 eV. It is already over 1 at 0.3 eV, the lowest energy that is looked at, so no onset is given. A clear window, in which it stays under 1 just above the plasmon, is looked for only where the plasmon lies under 5 eV.", "At 633 nm, depending on the polarisation, it reflects 39% across c and 45% along c, a contrast of 6 points.", "Between 0.5 and 5 eV, a small sphere of it in water absorbs with its most prominent peak at 1.92 eV, where its cross-section for each volume is 11 μm² per μm³ and ε is 3.9 + 12i for the polarisation that absorbs most. By 5 eV that cross-section has risen further, to 41. The sphere's plasmon needs ε₁ near −3.5 and a small ε₂.", "From 1.18 eV to 1.52 eV, ε₁ is negative for one polarisation and positive for another, and that is the widest of several such stretches. But to count as hyperbolic it has to be larger in size than ε₂ in both, and no such range is 0.05 eV wide. Within that stretch it comes nearest at 1.45 eV, where ε is −1.4 + 14i across c and 1.7 + 19i along c."]}, "run_times": {"this_property": ["r²SCAN single point with independent-particle optics (8 atoms, 500 k-points, 135 bands, k·p interpolation between the k-points): 85 s on 4 vCPUs (AMD EPYC)."]}}